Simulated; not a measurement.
{"formula": "K4Np3MoO12", "space_group": "C2/m", "property": "Mössbauer parameters", "of": {"nucleus": "237Np"}, "method": {"name": "r²SCAN", "program": "dft", "known_error": "In our tests its isomer shifts missed 6 measured ones by 6 mm/s on average, of a range of 92."}, "notes": ["The parameters are for atoms at rest. They are calculated with harder PAW data than usual. Velocities are for the γ ray of 59.54 keV. They are calculated without the U, on the structure and in the magnetic order that r²SCAN+U gave. The coupling is eQVzz, for the ground level's tabulated quadrupole moment Q of +3886 mb (Stone, IAEA, INDC(NDS)-0833, 2021). A site's number counts its element's sites in the structure's order.", "The isomer shift is against NpAl₂, from the density at the nucleus by a straight line that is fitted to the measured shifts of 6 sites. So few sites, of which only one is in a metal, make the known error itself unsure. The one of Np(VI) was missed by 16 mm/s when it was left out of the fit. We haven't compared this nucleus's calculated couplings with measured ones.", "Spin–orbit coupling is left out, which can move the gradients at and beside Np. In our tests it moved some heavy elements' by next to nothing, and Bi's in Bi₂Se₃ by over half.", "The gradients are those of the magnetic state, whose order, uneven filling of the orbitals or slight distortion can give a site a gradient or an asymmetry that the structure's symmetry forbids.", "The line was fitted to shifts from −57 to +35 mm/s, so one outside that range may be further off.", "The remaining notes are on the crystal's structure and ground state.", "The ground state's moments on neptunium are the spins alone, without the orbital moments that spin–orbit coupling brings. The real moments on neptunium, and their order, may be quite different, or they may vanish.", "The gap in r²SCAN+U may be too narrow, but a U on Mo or W can also open a gap in a crystal that is really a metal.", "r²SCAN+U can choose the wrong magnetic order, or give one to a crystal that really has none.", "With a U, an order of the d orbitals can distort a crystal far more than it really does."], "caution": "The crystal's structure or ground state is in some doubt; see the notes after the results.", "values": {"sites": {"Np1": {"isomer_shift_mm_per_s": -59, "quadrupole_coupling_mm_per_s": null}, "Np2": {"isomer_shift_mm_per_s": -35, "quadrupole_coupling_mm_per_s": null}, "Np3": {"isomer_shift_mm_per_s": -60, "quadrupole_coupling_mm_per_s": null}}, "mean_isomer_shift_mm_per_s": -51}, "structure": {"cell": {"a": 11.863, "b": 8.43, "c": 8.394, "beta": 134.79}, "sites": [["K", "4e", 0.25, 0.25, 0], ["K", "4f", 0.25, 0.25, 0.5], ["Np", "2a", 0, 0, 0], ["Np", "2b", 0, 0.5, 0], ["Np", "2c", 0, 0, 0.5], ["Mo", "2d", 0, 0.5, 0.5], ["O", "4g", 0, 0.2396, 0], ["O", "4h", 0, 0.243, 0.5], ["O", "4i", 0.0065, 0, 0.7552], ["O", "4i", 0.2418, 0, 0.7335], ["O", "4i", 0.2437, 0, 0.2476], ["O", "4i", 0.4969, 0, 0.2382]], "relaxed_in": "r²SCAN+U (U = 1 eV on Np and 2.7 eV on Mo)", "starting_structure": "a calculated one from the Alexandria database"}, "ground_state": {"method": "r²SCAN+U", "program": "dft", "energy_above_hull_meV_per_atom": 123, "magnetic_order": "ferrimagnetic"}, "notes_on_the_results": {"notes": ["At Np1 the calculation gives a quadrupole coupling eQVzz of −11.71 mm/s, from Vzz = −5.98 at 90° to its shortest bond (to O) and η = 0.32, with Vzz in 10²¹ V/m².", "At Np2 the calculation gives a quadrupole coupling eQVzz of +16.40 mm/s, from Vzz = +8.38 towards a neighbouring O and η = 0.26, with Vzz in 10²¹ V/m².", "At Np3 the calculation gives a quadrupole coupling eQVzz of −9.13 mm/s, from Vzz = −4.66 at 69° to its shortest bond (to O) and η = 0.23, with Vzz in 10²¹ V/m².", "No quadrupole coupling is given as a value, since the f shell may be partly filled, and this calculation can't be relied on for which of its orbitals are filled.", "No hyperfine field is given, since at Np it usually comes mostly from the 5f electrons' orbital moment, which needs spin–orbit coupling.", "The remaining notes are on the crystal's structure and ground state.", "The crystal's relaxation began in space group Im-3m with 20 atoms in the primitive cell, and didn't keep that symmetry.", "The electrons with a U may settle in several states, and this is the lowest that a search found in this cell."]}, "run_times": {"this_property": ["r²SCAN single point, 2 runs (20 atoms, spin-polarised): 38 s (48 k-points) and 1.8 min (5×5×5 k-mesh) on 16 vCPUs (Intel Xeon).", "r²SCAN single point with electric field gradients (20 atoms, 5×5×5 k-mesh, spin-polarised, 800 eV cutoff): 3.2 min on 16 vCPUs (Intel Xeon).", "Together these used 90 vCPU-minutes."]}}